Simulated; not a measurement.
{"formula": "SnTe", "space_group": "Fm-3m", "property": "relaxed structure and ground state", "method": {"name": "r²SCAN+rVV10", "program": "dft", "spin_orbit_shift_from": {"band gap": "r²SCAN+rVV10+SOC", "formation energy": "r²SCAN+rVV10+SOC"}, "in_general": "The crystal is relaxed with density functional theory in a plane-wave PAW code, using r²SCAN+rVV10, with spin. That is r²SCAN, a meta-GGA functional, with the nonlocal rVV10 term for dispersion forces. DFT starts from a learned potential's guess (PET-MAD or PET-OMat) where that lies near the starting structure, and from the starting structure too where the guess goes far. A few collinear magnetic orders are tried wherever a moment survives, and the relaxation keeps the starting symmetry unless such an order lowers it. All this is at 0 K, for perfectly ordered crystals, without zero-point energy, spin–orbit coupling or a Hubbard U."}, "values": {"volume_Å3_per_atom": 31.7, "density_g_per_cm3": 6.45, "formation_energy_eV_per_atom": -0.283, "cohesive_energy_eV_per_atom": 3.27, "band_gap_eV": 0.0, "formation_energy_with_spin_orbit_eV_per_atom": -0.27, "band_gap_with_spin_orbit_eV": 0.16, "magnetic_order": "none"}, "structure": {"cell": {"a": 6.33}, "sites": [["Sn", "4a", 0, 0, 0], ["Te", "4b", 0.5, 0.5, 0.5]], "relaxed_in": "r²SCAN+rVV10", "starting_structure": "a measured one from the Crystallography Open Database", "before_relaxation": {"space_group": "Fm-3m", "cell": {"a": 6.32}, "sites": [["Sn", "4a", 0, 0, 0], ["Te", "4b", 0.5, 0.5, 0.5]]}}, "measured": ["Measured at an unlisted temperature: a = 6.320 Å (Russian Journal of Inorganic Chemistry 31, 729, 1986; COD 4031692). The relaxed volume is 0.5% larger."], "notes_on_the_results": {"notes": ["Relaxed SnTe: space group Fm-3m, 2 atoms in the primitive cell, 31.70 Å³ per atom, 6.45 g/cm³", "Neighbours: Sn has 6 Te at 3.16 Å [SnTe₆ octahedron]. Te has 6 Sn at 3.16 Å.", "Formation energy: −0.283 eV per atom, from grey Sn (space group Fd-3m) and trigonal Te (space group P3_121).", "Magnetism: no moments survive from a start with parallel spins.", "Band gap (r²SCAN+rVV10): none, or under 0.05 eV, as the valence and conduction bands touch or nearly do. The density of states at the Fermi level, averaged over about 0.1 eV, is under 0.02 per eV per atom.", "Band gap in r²SCAN+rVV10, with spin–orbit coupling: 0.16 eV. Without it there is none, or at most 0.05 eV. The gaps alone don't show whether the coupling has inverted the bands.", "In r²SCAN+rVV10 the coupling raises the formation energy by 0.013 eV per atom, to −0.270."]}, "run_times": {"this_calculation": ["r²SCAN+rVV10 single point, 2 runs (2 atoms): 3 s (9×9×9 k-mesh) and 4 s (5×5×5 k-mesh, spin-polarised) on 4 vCPUs (Intel Xeon).", "r²SCAN+rVV10 relaxation (2 atoms, 7×7×7 k-mesh, 4 steps): 8 s on 4 vCPUs (Intel Xeon).", "r²SCAN+rVV10 single point with band energies, 3 runs (2 atoms, 7×7×7 k-mesh): from 2 s (bands at 11 k-points) to 21 s (bands at 377 k-points) on 4 vCPUs (Intel Xeon), summing to 35 s.", "r²SCAN+rVV10 single point with density of states (2 atoms, 13×13×13 k-mesh): 4 s on 4 vCPUs (Intel Xeon).", "r²SCAN+rVV10+SOC single point with density of states (2 atoms, 13×13×13 k-mesh): 10 s on 16 vCPUs (Intel Xeon).", "r²SCAN+rVV10+SOC single point with band energies (2 atoms, 13×13×13 k-mesh, bands at 9 k-points): 14 s on 4 vCPUs (Intel Xeon).", "r²SCAN+rVV10+SOC single point with band energies (2 atoms, 13×13×13 k-mesh, with a search for the band edges over many further k-points): 34 s on 16 vCPUs (Intel Xeon).", "Together these used 16 vCPU-minutes."]}}